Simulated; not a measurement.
{"formula": "AgPtCl2F4", "space_group": "C2/m", "property": "relaxed structure and formation energy", "method": {"name": "r²SCAN", "program": "our DFT code", "known_error": "On oxides and halides in our tests, it missed measured formation enthalpies by 0.07 eV per atom and volumes by 1% on average. Its competing phases and elements may have used any of our builds. Put on one zero, their energies agreed within 0.13 meV per atom in nine of ten, but about one magnetic run in fifty ended in another state."}, "notes": ["A learned potential took the relaxation's first steps, and DFT finished it. No distortion of lower symmetry was looked for, except any that an order of spins or orbitals brings, so the crystal may be unstable against one.", "The values with spin–orbit coupling rest on a further run, with no atom moved and the spins started along c. All the others leave it out. In our tests on six compounds, our DFT code and VASP differed by 0.01 eV per atom on average in the coupling's effect on the formation energy.", "The hull is built from a list of measured and predicted phases of these elements, in the same method. Most of those were relaxed by a learned potential and then loosely by DFT, which in a few left the potential's cell as it was.", "In our tests the cohesive energies of 22 transition metals missed by 0.4 eV per atom on average, and a compound carries its elements' errors in proportion.", "The states at the Fermi level are averaged over about 0.1 eV.", "The formation energy is relative to fcc Ag, fcc Pt, Cl₂ molecules and F₂ molecules.", "Our list of phases has no other structure of this formula, so none was compared.", "Without a U, r²SCAN can turn an insulating oxide or halide with moments into a metal.", "r²SCAN can give a metal moments that are too large, or that the real one lacks, and can choose the wrong order."], "caution": "Some of these results are doubtful; see the notes after them.", "values": {"formation_energy_eV_per_atom": -1.161, "energy_above_hull_meV_per_atom": 21, "cohesive_energy_eV_per_atom": 2.99, "band_gap_eV": 0.0, "states_at_fermi_level_per_eV_per_atom": 0.33, "unenhanced_sommerfeld_coefficient_mJ_per_K2_per_mol_of_atoms": 0.78, "density_g_per_cm3": 5.72, "volume_Å3_per_atom": 16.32, "magnetic_order": "ferromagnetic", "kind_of_order_is_decided_in_this_method": false, "net_moment_μB_per_formula_unit": 0.95, "formation_energy_with_spin_orbit_eV_per_atom": -1.179, "band_gap_with_spin_orbit_eV": 0.0, "states_at_fermi_level_with_spin_orbit_per_eV_per_atom": 0.39, "dimensions_of_bonding": 3, "is_polar": false, "nearest_neighbours_Å": {"Pt–F": 1.95, "Pt–Cl": 2.29, "Ag–F": 2.36}, "neighbours": {"Ag": "4 F at 2.36 Å and 2 Cl at 2.46 Å [AgF₄Cl₂ octahedron, angles 76 to 104°]", "Pt": "4 F at 1.95 Å and 2 Cl at 2.29 Å [PtF₄Cl₂ octahedron]", "Cl": "1 Pt at 2.29 Å and 1 Ag at 2.46 Å (Pt–Cl–Ag 116°)", "F": "1 Pt at 1.95 Å and 1 Ag at 2.36 Å (Pt–F–Ag 144°)"}, "lowest_mixture_of_other_formulas": [{"formula": "AgPtF6", "space_group": "P-1", "share_of_atoms": 0.667, "formation_energy_eV_per_atom": -1.478, "structure_is_from": "the Materials Project"}, {"formula": "AgPtCl6", "space_group": "P-31c", "share_of_atoms": 0.333, "formation_energy_eV_per_atom": -0.59, "structure_is_by_analogy": true}], "energy_above_that_mixture_meV_per_atom": 21}, "structure": {"cell": {"a": 9.228, "b": 6.521, "c": 4.967, "beta": 119.1}, "sites": [["Ag", "2a", 0, 0, 0], ["Pt", "2d", 0, 0.5, 0.5], ["Cl", "4i", 0.2533, 0, 0.5067], ["F", "8j", 0.0813, 0.2853, 0.8117]], "relaxed_in": "r²SCAN", "before_relaxation": {"source": "a calculated one, made by putting other elements into a structure from the Materials Project or the Crystallography Open Database and relaxing it with the learned potential PET-OMat", "space_group": "P-1", "cell": {"a": 5.251, "b": 5.745, "c": 5.918, "alpha": 67.59, "beta": 65.19, "gamma": 64.21}, "sites": [["Ag", "1a", 0, 0, 0], ["Pt", "1h", 0.5, 0.5, 0.5], ["Cl", "2i", 0.484, 0.7412, 0.743], ["F", "2i", 0.1601, 0.395, 0.7659], ["F", "2i", 0.2346, 0.8212, 0.3295]]}}, "notes_on_the_results": {"notes": ["The crystal's relaxation began in space group P-1 with 8 atoms in the primitive cell, and ended within 0.03 Å of the higher symmetry of space group C2/m.", "Through its 2 Cl and 4 F, Ag shares corners with 6 Pt. Through its 2 Cl and 4 F, Pt shares corners with 6 Ag.", "The magnetic order is undecided, since the lowest states are too close to rank with confidence."]}, "run_times": {"relaxation_and_ground_state": ["Our DFT code, r²SCAN single point, 11 runs: from 5 s (8 atoms, 150 k-points, light settings) to 55 s (16 atoms, 75 k-points, spin-polarised, light settings) on 4 vCPUs, summing to 4.0 min.", "Our DFT code, r²SCAN relaxation, 6 runs (spin-polarised): from 23 s (16 atoms, 160 k-points, 7 steps) to 86 s (8 atoms, 800 k-points, 7 steps) on 16 vCPUs, summing to 4.8 min.", "Our DFT code, r²SCAN relaxation (8 atoms, 336 k-points, spin-polarised, 6 steps): 5 s on one H100 GPU.", "Our DFT code, r²SCAN relaxation (8 atoms, 336 k-points, 10 steps): 1.8 min on 4 vCPUs (Intel Xeon Platinum 8259CL).", "Our DFT code, r²SCAN single point with band energies, 2 runs (8 atoms, 800 k-points, spin-polarised): 30 s (bands at 52 k-points) and 71 s (bands at 843 k-points) on 16 vCPUs.", "Our DFT code, r²SCAN single point with band energies (8 atoms, 800 k-points, bands at 30 k-points, spin-polarised): 2.7 min on 4 vCPUs (Intel Xeon Platinum 8259CL).", "Our DFT code, r²SCAN single point with density of states (8 atoms, 150 k-points, 1,200-point k-mesh for the density of states, spin-polarised): 4 s on one H100 GPU.", "Our DFT code, r²SCAN+SOC single point with density of states (8 atoms, 150 k-points, 1,200-point k-mesh for the density of states): 70 s on 16 vCPUs (Intel Xeon).", "Together these used 2.6 vCPU-hours and 9 s of an H100."]}}